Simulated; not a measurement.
{"formula": "Ag4SiS4", "space_group": "C2", "property": "orbital make-up of the electronic states", "method": {"name": "r²SCAN, with Löwdin's projections of the states", "program": "our DFT code", "known_error": "In our tests on 61 crystals, our DFT code and VASP agreed within 0.05 eV on a centre and 1 point on a share nine times in ten, but another choice of orbitals often changes a share by 10 to 60% of itself, and typically moves a centre by 0.1 eV, or by 0.3 for an early metal's d and 0.7 for a metal's p."}, "notes": ["Our DFT code projects the states on free atoms' orbitals, made orthogonal by Löwdin's method, and our own script averages over energy, so counts and shares are approximate.", "A shell's centre is the mean energy of the middle 80% of its filled states, over all its element's atoms, and its marks are the means around their 10% and 90% points. Its count includes its share of the bonds, so a formally empty shell has one too.", "Energies are from the valence-band top, and states are counted down to −12 eV, or −17 for Si 3p and S 3p. A shell may have gaps between its marks, so its centre is a mean and needn't be a level. Weight in a distant band can pull a mark far out, and the centre too.", "The shares of the highest filled and the lowest empty state are means over any states that are degenerate with them. Those within 0.3 eV can differ, since a flatter band nearby can outweigh that state.", "The remaining notes are on the crystal's structure and ground state.", "r²SCAN puts Cu's and Ag's filled d levels too high, so such a compound's gap is typically 0.6 to 1.1 eV too narrow, and can close."], "caution": "Some of these results are doubtful; see the notes after them.", "structure": {"cell": {"a": 11.273, "b": 6.358, "c": 6.04, "beta": 121.05}, "sites": [["Ag", "2a", 0, 0, 0], ["Ag", "2b", 0, 0.4068, 0.5], ["Ag", "4c", 0.1456, 0.0233, 0.6143], ["Si", "2a", 0, 0.5085, 0], ["S", "4c", 0.1264, 0.6902, 0.3415], ["S", "4c", 0.1464, 0.3121, 0.9682]], "relaxed_in": "r²SCAN", "starting_structure": "a calculated one from the Alexandria database"}, "values": {"filled_shells": {"Ag 4d": {"electrons_per_atom": 9.8, "centre_eV": -3.59, "lower_mark_eV": -4.9, "upper_mark_eV": -2.1}, "Si 3p": {"electrons_per_atom": 2.2, "centre_eV": null, "lower_mark_eV": null, "upper_mark_eV": -2.8}, "S 3p": {"electrons_per_atom": 4.8, "centre_eV": -3.24, "lower_mark_eV": -6.0, "upper_mark_eV": -0.7}}, "shares_within_0.3_eV_of_the_valence_band_top_percent": {"S 3p": 70, "Ag 4d": 28, "the rest": 3}, "shares_within_0.3_eV_of_the_conduction_band_bottom_percent": {"S 3p": 17, "Ag 4d": 11, "the rest": 72}, "shares_of_the_highest_filled_state_percent": {"S 3p": 70, "Ag 4d": 28, "the rest": 2}, "shares_of_the_lowest_empty_state_percent": {"S 3p": 14, "Ag 4d": 12, "the rest": 74}}, "ground_state": {"method": "r²SCAN", "program": "our DFT code", "energy_above_hull_meV_per_atom": 87, "magnetic_order": "none"}, "notes_on_the_results": {"notes": ["Part of Si 3p lies far down, among the s bands, which pull its lower mark down to −13.3 eV, and can pull its centre too, which comes out at −7.78 eV, so neither is given as a value.", "The rest of the states lies in shells that aren't named, such as most elements' outer s, or in no orbital, as between the atoms. At the conduction-band bottom it is so large that the named shells are a poor description. Most metals' empty p shells aren't projected on, so their neighbours' counts and shares take in part of that weight."]}, "run_times": {"this_property": ["Our DFT code, r²SCAN single point with density of states (9 atoms, 6×6×6 k-mesh, 1,584-point k-mesh for the density of states): 38 s on 16 vCPUs (AMD EPYC)."]}}